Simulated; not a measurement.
{"material": "amorphous Si₈₁Al₁₃B₆ oxide", "nominal_atomic_percent": {"Al": 4.48, "B": 2.07, "O": 65.58, "Si": 27.88}, "how_its_cells_were_made": "The learned potential PET-MAD-S 1.6 cooled 6 melts of about 99 atoms (starting temperature 4300 to 4500 K) at 120 K/ps, with its pressure corrected to DFT's, to 45% of their starting temperature, and then to 300 K in a few ps. VASP, in r²SCAN+rVV10 without spin, then relaxed each glass's atoms and volume at 0 K. Springs kept the hot anions from pairing. So fast a quench leaves more disorder than a real glass has, and the composition may really crystallise or unmix.", "cell": "Number 5 of 6. One cell's values scatter about the glass's.", "atoms_in_the_cell": {"Al": 4, "B": 2, "O": 65, "Si": 28}, "structure": {"method": "A learned potential's quench, last relaxed in r²SCAN+rVV10 by our DFT code.", "cubic_cell_side_angstrom": 11.342, "positions_angstrom": {"Al": [[0.86, 5.0, 6.1], [8.0, 4.27, 11.1], [7.78, 6.03, 2.26], [6.2, 6.8, 11.1]], "B": [[5.84, 0.5, 9.66], [6.66, 9.13, 5.24]], "O": [[2.67, 4.76, 11.18], [3.5, 2.03, 2.68], [3.56, 8.87, 9.31], [7.43, 8.96, 6.34], [8.31, 5.61, 8.27], [11.19, 11.28, 0.99], [8.16, 3.83, 6.25], [4.7, 0.01, 9.09], [6.15, 5.65, 2.52], [1.0, 10.48, 5.32], [0.99, 9.09, 1.93], [5.98, 7.91, 9.8], [2.58, 1.3, 4.99], [4.89, 7.66, 7.32], [9.28, 6.89, 10.39], [4.53, 6.46, 0.61], [5.16, 1.06, 4.35], [5.61, 11.22, 6.65], [1.05, 2.13, 1.72], [7.57, 7.3, 0.91], [10.75, 5.58, 5.3], [9.78, 2.14, 1.67], [4.81, 3.88, 0.98], [10.57, 9.14, 3.92], [2.99, 11.12, 7.05], [10.06, 1.93, 8.25], [6.25, 1.79, 9.4], [7.51, 1.35, 5.52], [1.5, 9.89, 10.78], [1.08, 8.41, 8.67], [6.61, 11.04, 10.43], [3.98, 6.32, 9.42], [3.56, 5.3, 2.87], [6.67, 6.0, 6.26], [8.42, 3.05, 3.74], [4.27, 3.48, 4.69], [8.94, 6.31, 3.46], [1.95, 4.63, 4.82], [4.44, 2.05, 7.48], [9.95, 8.23, 1.39], [6.71, 10.3, 4.52], [0.76, 1.11, 6.94], [10.6, 4.36, 2.94], [2.12, 7.38, 10.94], [6.7, 5.22, 10.75], [0.13, 6.84, 3.02], [10.04, 2.13, 5.65], [10.83, 6.4, 8.29], [3.11, 2.07, 0.11], [4.22, 6.04, 5.3], [11.13, 2.07, 10.74], [0.13, 8.18, 6.27], [4.33, 3.51, 9.67], [9.07, 8.21, 8.12], [8.58, 9.41, 10.82], [6.21, 4.04, 7.95], [5.81, 8.11, 4.9], [1.68, 6.24, 7.05], [2.45, 11.24, 1.47], [8.17, 10.55, 8.37], [9.09, 0.6, 10.34], [9.81, 10.11, 6.3], [8.44, 4.44, 1.47], [8.85, 3.22, 10.16], [0.37, 3.67, 7.09]], "Si": [[3.85, 1.98, 4.24], [11.0, 2.28, 6.98], [10.45, 5.78, 3.77], [9.36, 3.45, 2.5], [0.64, 7.31, 7.55], [5.32, 2.88, 8.58], [4.77, 5.26, 1.84], [7.36, 4.87, 7.18], [1.19, 10.35, 0.96], [4.65, 7.74, 8.89], [2.54, 1.51, 1.53], [8.53, 2.59, 5.31], [8.13, 10.71, 9.98], [8.65, 9.49, 7.25], [4.38, 0.41, 7.55], [11.11, 1.56, 0.93], [1.83, 0.33, 6.05], [11.06, 9.49, 5.45], [8.92, 8.02, 0.19], [9.78, 1.97, 9.82], [6.28, 0.35, 5.24], [3.22, 6.22, 10.84], [9.35, 6.76, 8.74], [5.39, 6.93, 5.95], [3.46, 4.89, 4.47], [11.07, 8.33, 2.59], [2.06, 8.67, 9.9], [3.74, 3.5, 11.15]]}}, "density": {"method": "The volume that VASP's r²SCAN+rVV10 gave after the learned potential's quench.", "known_error": "It was 4% from the measured density (root mean square) in 45 oxide glasses and dense films.", "g_per_cm3": 2.23}, "thermal_conductivity": {"method": "Calculated by the harmonic theory of Allen and Feldman, in r²SCAN+rVV10 without spin, by our plane-wave PAW DFT code. That relaxed the cell's atoms again at its volume, to 0.003 eV/Å, and found its force constants by perturbation theory, at 500 eV and Γ. They were interpolated to 4×4×4 wavevectors, with the long-ranged forces of the Born charges. A mode's diffusivity sums its couplings to the others by the heat flux, and we gave that sum's delta function a Gaussian's standard deviation of 1.5 meV, which is four spacings of the lower half of the modes. The modes have Bose–Einstein statistics, and the structure is frozen at every temperature. Anharmonicity, the long free paths of sound waves, any electrons' heat and a film's interfaces are left out.", "known_error": "It usually reads low, and it failed its check on films. For about 55 bulk oxide glasses at room temperature, it gave a median 0.8 of the measured value, and 0.65 to 1.1 for eight in ten. About a quarter of those were measured as diffusivities, which we multiplied by our own heat capacities. For 19 oxide and nitride films the median was 0.8 too, but that range was 0.5 to 1.6, and it predicted the changes between one laboratory's films no better than assuming none. In–Zn and In–Ga–Zn oxides read 0.45 to 0.75, and no oxide of Hf or Zr could be checked. Other temperatures are nearly unchecked, and the cold values can be much lower still, as Si₃N₄'s was at 100 K.", "at_300_k_w_per_m_k": 0.918, "along_x_y_and_z_at_300_k_w_per_m_k": [0.912, 0.896, 0.945], "by_temperature_w_per_m_k": {"100 K": 0.459, "150 K": 0.636, "200 K": 0.76, "250 K": 0.85, "300 K": 0.918, "400 K": 1.01, "500 K": 1.07, "600 K": 1.11}}, "dielectric_response": {"method": "Perturbation theory in r²SCAN+rVV10 by our DFT code, on a shifted 2×2×2 mesh, with the ions' part from the harmonic modes at Γ. One soft mode can dominate that part in a cell.", "known_error": "These weren't themselves checked against measurements. In 356 oxide cells both constants were a median 2% above those of a method in VASP, whose static constant erred by about 25% against measured oxides. That one was 1.6 to 1.8 times too high for five of nine films with much La or Zr, and only 0.4 to 0.6 of the four highest measured constants, those of Nb₂O₅, SrTa₂O₆, LaLuO₃ and a bismuth borate.", "electronic_dielectric_constant": 2.16, "static_dielectric_constant": 4.03, "mean_born_charges_e": {"Al": 2.55, "B": 2.11, "O": -1.6, "Si": 3.21}}, "run_times": ["r²SCAN+rVV10 relaxation, perturbation theory with a field and Allen–Feldman sums in our DFT code (99 atoms): 464 s on 16 vCPUs (AMD EPYC)."]}